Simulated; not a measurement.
{"formula": "BaCaCo2F8", "space_group": "P-1", "property": "phonon spectrum", "method": {"name": "harmonic phonons by finite displacements in r²SCAN+U", "program": "The DFT code for the forces and phonopy 4.13 for the interpolation, with our own scripts for the force constants and sums", "known_error": "In our tests of r²SCAN on magnetic insulators, mostly with a U, the highest optical frequency at Γ, without any longitudinal shift, was typically 1% from the measured one and at worst 35% (17 crystals), and the entropy, which lacks the spins' part, up to 22% too low (4)."}, "notes": ["The force constants are from frozen waves at 8 distinct wavevectors, on a superlattice that is at least 8 Å across.", "The LO–TO splitting is from Born charges and ε∞ found by perturbation theory with PBEsol+U, on the crystal as relaxed in PBEsol+U, with a U of 3.32 eV on Co, so the longitudinal modes and the highest frequency are less sure than the rest.", "The optical frequencies at Γ are without the shift of the longitudinal modes.", "On a superlattice under 10 Å across the displacements may be off by 5% or more, since it has few of the long waves on which they rest.", "The sums over the modes are given whether or not the crystal survives to each temperature, and leave out anharmonicity, thermal expansion and the spins' part.", "An instability between the calculated wavevectors could be missed, as could a weak one to a uniform strain.", "The Debye temperature is that of a Debye spectrum with the same mean frequency, and can lie far from the usual one, which rests on the sound waves.", "The dispersion's lines are in the reciprocal axes of the conventional cell, and run from Γ up to the wave that doubles the primitive cell. A point with * is interpolated, which is least sure for the lowest branches, and can make a real mode imaginary. At ζ = 0 the longitudinal modes have their shift for that direction. On a superlattice under 10 Å across, a low mode with * can be off by half or more, as one was in our test of HfVGe.", "Wavevectors q are in the reciprocal axes of the conventional cell.", "The remaining notes are on the crystal's structure and ground state.", "In our tests on five chlorides and bromides, the gap in r²SCAN with a U was up to 1.5 eV too narrow. We have tested no fluoride, whose gap may be several eV too narrow.", "r²SCAN+U can choose the wrong magnetic order, or give one to a crystal that really has none."], "values": {"has_imaginary_modes": false, "highest_frequency_cm-1": 489, "optical_frequencies_at_gamma_cm-1": [66, 84, 96, 105, 110, 129, 136, 150, 157, 162, 190, 192, 208, 215, 224, 242, 244, 266, 269, 272, 275, 285, 293, 325, 335, 335, 343, 381, 385, 394, 412, 439, 468], "highest_longitudinal_frequency_at_gamma_cm-1": 488, "frequencies_at_zone_boundary_cm-1": {"q = (1/2, 0, 0)": [17, 59, 84, 92, 99, 111, 119, 130, 142, 142, 154, 168, 168, 180, 181, 207, 210, 217, 235, 261, 261, 268, 271, 285, 291, 311, 329, 332, 338, 365, 391, 397, 403, 416, 451, 456], "q = (1/2, 0, 1/2)": [38, 69, 76, 91, 96, 116, 119, 122, 129, 154, 156, 160, 176, 178, 193, 208, 211, 226, 228, 251, 254, 267, 281, 286, 295, 304, 314, 327, 356, 360, 389, 398, 403, 419, 448, 462], "q = (0, 1/2, 1/2)": [39, 54, 78, 86, 90, 97, 101, 113, 118, 150, 153, 165, 171, 191, 204, 207, 219, 224, 232, 247, 270, 283, 290, 298, 302, 307, 315, 320, 337, 348, 365, 392, 414, 439, 447, 470], "q = (0, 0, 1/2)": [47, 49, 58, 60, 66, 94, 102, 113, 127, 133, 154, 160, 175, 188, 192, 202, 216, 226, 242, 244, 264, 270, 273, 279, 288, 288, 334, 335, 342, 351, 384, 394, 410, 436, 476, 485], "q = (0, 1/2, 0)": [47, 59, 59, 76, 82, 92, 116, 122, 126, 148, 152, 157, 177, 178, 204, 216, 218, 226, 234, 244, 271, 277, 293, 297, 298, 300, 325, 327, 336, 348, 370, 392, 396, 438, 464, 467], "q = (1/2, 1/2, 0)": [53, 56, 73, 91, 97, 103, 112, 146, 151, 158, 162, 179, 186, 190, 196, 211, 213, 226, 233, 248, 256, 269, 280, 289, 305, 312, 329, 335, 339, 366, 375, 376, 393, 405, 447, 449], "q = (1/2, 1/2, 1/2)": [53, 61, 84, 91, 101, 110, 118, 137, 150, 153, 171, 177, 178, 188, 195, 210, 214, 226, 233, 246, 249, 279, 281, 281, 304, 309, 328, 334, 347, 364, 375, 383, 395, 402, 447, 450]}, "dispersion_cm-1": {"(ζ, 0, 0)": {"ζ = 0": [0, 0, 0, 66, 84, 99, 105, 110, 134, 136, 150, 161, 164, 192, 193, 208, 215, 224, 244, 266, 266, 270, 272, 285, 293, 325, 332, 335, 343, 352, 385, 391, 412, 431, 451, 468], "ζ = 1/4*": [31, 56, 72, 87, 90, 96, 102, 109, 132, 145, 151, 172, 180, 189, 196, 207, 214, 221, 239, 241, 255, 266, 271, 282, 305, 315, 326, 333, 347, 356, 390, 398, 406, 423, 449, 467], "ζ = 1/2": [17, 59, 84, 92, 99, 111, 119, 130, 142, 142, 154, 168, 168, 180, 181, 207, 210, 217, 235, 261, 261, 268, 271, 285, 291, 311, 329, 332, 338, 365, 391, 397, 403, 416, 451, 456]}, "(0, ζ, 0)": {"ζ = 0": [0, 0, 0, 66, 84, 96, 105, 110, 136, 136, 150, 160, 166, 192, 197, 210, 224, 232, 244, 247, 266, 269, 272, 282, 293, 310, 327, 335, 342, 343, 383, 385, 412, 439, 468, 472], "ζ = 1/4*": [34, 41, 62, 76, 82, 95, 106, 117, 130, 135, 145, 152, 170, 195, 201, 212, 222, 231, 242, 253, 267, 271, 274, 284, 295, 310, 327, 329, 340, 347, 376, 388, 409, 438, 463, 471], "ζ = 1/2": [47, 59, 59, 76, 82, 92, 116, 122, 126, 148, 152, 157, 177, 178, 204, 216, 218, 226, 234, 244, 271, 277, 293, 297, 298, 300, 325, 327, 336, 348, 370, 392, 396, 438, 464, 467]}, "(0, 0, ζ)": {"ζ = 0": [0, 0, 0, 74, 91, 96, 105, 110, 132, 136, 150, 161, 169, 192, 193, 208, 216, 224, 242, 244, 266, 269, 272, 276, 286, 293, 332, 335, 343, 351, 385, 391, 412, 437, 468, 485], "ζ = 1/4*": [25, 30, 44, 67, 82, 92, 106, 111, 130, 134, 152, 160, 172, 189, 194, 203, 216, 226, 242, 244, 265, 270, 273, 277, 287, 291, 334, 335, 343, 351, 384, 393, 411, 437, 472, 485], "ζ = 1/2": [47, 49, 58, 60, 66, 94, 102, 113, 127, 133, 154, 160, 175, 188, 192, 202, 216, 226, 242, 244, 264, 270, 273, 279, 288, 288, 334, 335, 342, 351, 384, 394, 410, 436, 476, 485]}}, "density_of_states": {"bin_width_cm-1": 25, "percent_of_modes": [0, 3, 5, 7, 6, 6, 7, 7, 7, 6, 7, 7, 6, 7, 3, 6, 3, 3, 3, 0]}, "mean_frequency_cm-1": 237, "mean_frequency_by_element_cm-1": {"Ba": 103, "Ca": 219, "Co": 202, "F": 265}, "debye_temperature_of_the_mean_frequency_K": 456, "widest_gap_cm-1": 0, "zero_point_energy_meV_per_atom": 44.2, "vibrational_free_energy_meV_per_atom": {"50 K": 44, "100 K": 41, "200 K": 27, "298 K": 4, "600 K": -109, "1000 K": -317}, "vibrational_entropy_J_per_K_mol_atoms": {"50 K": 2.5, "100 K": 8.0, "200 K": 18.8, "298 K": 27.0, "600 K": 43.3, "1000 K": 55.8}, "isochoric_heat_capacity_J_per_K_mol_atoms": {"50 K": 4.8, "100 K": 11.6, "200 K": 19.2, "298 K": 22.0, "600 K": 24.1, "1000 K": 24.6}, "isochoric_specific_heat_at_298_K_J_per_g_K": 0.589, "mean_on_site_force_constant_N_per_m": {"Ba": 122, "Ca": 130, "Co": 189, "F": 93}, "rms_displacement_along_one_axis_at_298_K_Å": {"Ba": 0.112, "Ca": 0.095, "Co": 0.101, "F": 0.126}, "rms_displacement_along_one_axis_at_0_K_Å": {"Ba": 0.041, "Ca": 0.049, "Co": 0.045, "F": 0.067}, "rms_displacement_by_axis_at_298_K_Å": {"Ba": {"a": 0.094, "b": 0.135, "c": 0.102}, "Ca": {"a": 0.097, "b": 0.094, "c": 0.094}, "Co": {"a": 0.112, "b": 0.099, "c": 0.094}, "F": {"a": 0.131, "b": 0.131, "c": 0.12}}}, "structure": {"cell": {"a": 4.018, "b": 5.278, "c": 8.448, "alpha": 84.27, "beta": 89.78, "gamma": 82.49}, "sites": [["Ba", "1a", 0, 0, 0], ["Ca", "1b", 0, 0, 0.5], ["Co", "2i", 0.4321, 0.4559, 0.6911], ["F", "2i", 0.0641, 0.701, 0.3106], ["F", "2i", 0.121, 0.7631, 0.7399], ["F", "2i", 0.4461, 0.2611, 0.4898], ["F", "2i", 0.447, 0.2822, 0.9082]], "relaxed_in": "r²SCAN+U (U = 2.3 eV on Co)", "starting_structure": "a calculated one from the Alexandria database"}, "ground_state": {"method": "r²SCAN+U", "program": "dft", "energy_above_hull_meV_per_atom": 82, "magnetic_order": "antiferromagnetic"}, "notes_on_the_results": {"notes": ["The zone's boundary is listed only where a wave doubles the cell. The softest mode there has 61% of its kinetic energy on Ba, 24% on F and 14% on Co. Ba moves furthest.", "The spectrum has no gap wider than 6 cm⁻¹.", "The forces are those of its calculated antiferromagnetic order at 0 K."]}, "run_times": {"this_property": ["r²SCAN+U single point, 178 runs (spin-polarised): from 16 s (24 atoms, 32 k-points) to 96 s (48 atoms, 16 k-points) on 16 vCPUs, summing to 2.2 h.", "PBEsol+U single point, 3 runs (24 atoms, spin-polarised): from 14 s (32 k-points) to 45 s (120 k-points) on 16 vCPUs (Intel Xeon), summing to 75 s.", "PBEsol+U single point, 2 runs (24 atoms, 18 k-points, spin-polarised, light settings): 15 to 18 s each on 4 vCPUs (Intel Xeon).", "PBEsol+U search for the lowest filling of the orbitals, 2 runs (24 atoms, 8 k-points, spin-polarised, light settings): 28 to 90 s each on 4 vCPUs (Intel Xeon).", "PBEsol+U relaxation (24 atoms, 32 k-points, spin-polarised, 5 steps): 19 s on 16 vCPUs (Intel Xeon).", "PBEsol+U single point with band energies, 2 runs (24 atoms, 120 k-points, spin-polarised): 48 s (bands at 44 k-points) and 87 s (bands at 113 k-points) on 16 vCPUs (Intel Xeon).", "PBEsol+U DFPT permittivity and Born charges with their ground state (24 atoms, 36 k-points, spin-polarised): 10 min on 16 vCPUs (Intel Xeon).", "phonopy, phonon spectrum and thermal properties from given force constants (12 atoms): 5 s on 4 vCPUs (AMD EPYC).", "phonopy, phonon density of states from given force constants (12 atoms): 3 s on 4 vCPUs (AMD EPYC).", "phonopy, phonon dispersion from given force constants (12 atoms): 1 s on 4 vCPUs (AMD EPYC).", "Together these used 38 vCPU-hours."]}}